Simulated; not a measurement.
{"formula": "Bi2RuO5", "space_group": "P2_1/c", "property": "infrared spectrum", "method": {"name": "PBEsol+U (U = 3.5 eV on Ru), from the harmonic vibrations at Γ and the Born charges", "program": "dft", "known_error": "In our tests of r²SCAN on 200 measured infrared and Raman lines of 41 crystals, half of the frequencies were within 1.6% and nine in ten within 7%, soft ones worst, but no intensity was compared with a measurement; none of those tests was on a magnet or was in PBEsol+U."}, "notes": ["By symmetry, the optical modes are 24Ag + 24Bg, seen in Raman spectra alone; and 23Au + 22Bu, seen in infrared spectra alone.", "Only a few kinds of bond are examined in naming a mode's motion, so it may also stretch others.", "The lines are at their harmonic, transverse frequencies. Stability away from Γ wasn't calculated. Intensities are areas, averaged over directions and for a mole of the formula as it's written. A relative one has the largest as 100, and is null where symmetry forbids the line. Brackets give the direction of the field that is absorbed. Only the main shares of the kinetic energy are given.", "The values leave out spin–orbit coupling.", "The remaining notes are on the crystal's structure and ground state.", "The magnetic orders were compared without spin–orbit coupling, which is strong on Ru, and can change which is lowest.", "r²SCAN can choose the wrong magnetic order, or give one to a crystal that really has none."], "caution": "Some of these results are doubtful; see the notes after them.", "values": {"infrared_active_lines": 45, "strongest_line_cm-1": 662, "its_intensity_km_per_mol": 1256, "total_intensity_km_per_mol": 9522, "highest_polar_longitudinal_frequency_cm-1": 707, "lines": [{"frequency_cm-1": 31, "symmetry": "Au (∥ b)", "relative_intensity": 0, "raman_active": false, "kinetic_energy": "Bi 98%"}, {"frequency_cm-1": 33, "symmetry": "Ag", "relative_intensity": null, "raman_active": true, "kinetic_energy": "Bi 96%"}, {"frequency_cm-1": 36, "symmetry": "Bg", "relative_intensity": null, "raman_active": true, "kinetic_energy": "Bi 98%"}, {"frequency_cm-1": 36, "symmetry": "Bu (⊥ b)", "relative_intensity": 2, "raman_active": false, "kinetic_energy": "Bi 95%"}, {"frequency_cm-1": 38, "symmetry": "Au (∥ b)", "relative_intensity": 0, "raman_active": false, "kinetic_energy": "Bi 89%"}, {"frequency_cm-1": 45, "symmetry": "Au (∥ b)", "relative_intensity": 0, "raman_active": false, "kinetic_energy": "Bi 66%, Ru 22%"}, {"frequency_cm-1": 47, "symmetry": "Ag", "relative_intensity": null, "raman_active": true, "kinetic_energy": "Bi 89%"}, {"frequency_cm-1": 52, "symmetry": "Ag", "relative_intensity": null, "raman_active": true, "kinetic_energy": "Bi 96%"}, {"frequency_cm-1": 53, "symmetry": "Bg", "relative_intensity": null, "raman_active": true, "kinetic_energy": "Bi 98%"}, {"frequency_cm-1": 58, "symmetry": "Bu (⊥ b)", "relative_intensity": 5, "raman_active": false, "kinetic_energy": "Bi 83%"}, {"frequency_cm-1": 59, "symmetry": "Bg", "relative_intensity": null, "raman_active": true, "kinetic_energy": "Bi 90%"}, {"frequency_cm-1": 65, "symmetry": "Bu (⊥ b)", "relative_intensity": 49, "raman_active": false, "kinetic_energy": "Ru 41%, Bi 37%, O 22%"}, {"frequency_cm-1": 69, "symmetry": "Ag", "relative_intensity": null, "raman_active": true, "kinetic_energy": "Bi 97%"}, {"frequency_cm-1": 76, "symmetry": "Bu (⊥ b)", "relative_intensity": 6, "raman_active": false, "kinetic_energy": "Bi 84%"}, {"frequency_cm-1": 78, "symmetry": "Bg", "relative_intensity": null, "raman_active": true, "kinetic_energy": "Bi 92%"}, {"frequency_cm-1": 81, "symmetry": "Au (∥ b)", "relative_intensity": 0, "raman_active": false, "kinetic_energy": "Bi 42%, Ru 36%, O 22%"}, {"frequency_cm-1": 82, "symmetry": "Ag", "relative_intensity": null, "raman_active": true, "kinetic_energy": "Bi 92%"}, {"frequency_cm-1": 86, "symmetry": "Au (∥ b)", "relative_intensity": 0, "raman_active": false, "kinetic_energy": "Bi 45%, Ru 34%, O 21%"}, {"frequency_cm-1": 91, "symmetry": "Bu (⊥ b)", "relative_intensity": 3, "raman_active": false, "kinetic_energy": "Bi 81%"}, {"frequency_cm-1": 102, "symmetry": "Ag", "relative_intensity": null, "raman_active": true, "kinetic_energy": "Bi 81%"}, {"frequency_cm-1": 107, "symmetry": "Bg", "relative_intensity": null, "raman_active": true, "kinetic_energy": "Bi 87%"}, {"frequency_cm-1": 119, "symmetry": "Bg", "relative_intensity": null, "raman_active": true, "kinetic_energy": "Bi 55%, O 39%"}, {"frequency_cm-1": 128, "symmetry": "Au (∥ b)", "relative_intensity": 17, "raman_active": false, "kinetic_energy": "Bi 43%, O 34%, Ru 23%"}, {"frequency_cm-1": 131, "symmetry": "Bu (⊥ b)", "relative_intensity": 0, "raman_active": false, "kinetic_energy": "O 43%, Ru 34%, Bi 23%"}, {"frequency_cm-1": 134, "symmetry": "Au (∥ b)", "relative_intensity": 3, "raman_active": false, "kinetic_energy": "Ru 36%, Bi 34%, O 30%"}, {"frequency_cm-1": 136, "symmetry": "Bu (⊥ b)", "relative_intensity": 3, "raman_active": false, "kinetic_energy": "Ru 44%, O 33%, Bi 23%"}, {"frequency_cm-1": 142, "symmetry": "Au (∥ b)", "relative_intensity": 0, "raman_active": false, "kinetic_energy": "Bi 68%, O 25%"}, {"frequency_cm-1": 149, "symmetry": "Ag", "relative_intensity": null, "raman_active": true, "kinetic_energy": "O 71%, Ru 26%"}, {"frequency_cm-1": 149, "symmetry": "Bg", "relative_intensity": null, "raman_active": true, "kinetic_energy": "O 75%"}, {"frequency_cm-1": 159, "symmetry": "Ag", "relative_intensity": null, "raman_active": true, "kinetic_energy": "O 81%, Ru 15%"}, {"frequency_cm-1": 161, "symmetry": "Ag", "relative_intensity": null, "raman_active": true, "kinetic_energy": "O 68%, Ru 19%"}, {"frequency_cm-1": 174, "symmetry": "Ag", "relative_intensity": null, "raman_active": true, "kinetic_energy": "O 59%, Ru 37%"}, {"frequency_cm-1": 174, "symmetry": "Bg", "relative_intensity": null, "raman_active": true, "kinetic_energy": "O 51%, Ru 44%"}, {"frequency_cm-1": 178, "symmetry": "Bu (⊥ b)", "relative_intensity": 51, "raman_active": false, "kinetic_energy": "O 76%"}, {"frequency_cm-1": 182, "symmetry": "Bu (⊥ b)", "relative_intensity": 42, "raman_active": false, "kinetic_energy": "O 90%"}, {"frequency_cm-1": 185, "symmetry": "Ag", "relative_intensity": null, "raman_active": true, "kinetic_energy": "O 85%"}, {"frequency_cm-1": 186, "symmetry": "Au (∥ b)", "relative_intensity": 9, "raman_active": false, "kinetic_energy": "O 68%, Bi 20%"}, {"frequency_cm-1": 186, "symmetry": "Bg", "relative_intensity": null, "raman_active": true, "kinetic_energy": "O 53%, Bi 32%"}, {"frequency_cm-1": 206, "symmetry": "Au (∥ b)", "relative_intensity": 10, "raman_active": false, "kinetic_energy": "O 76%"}, {"frequency_cm-1": 208, "symmetry": "Bu (⊥ b)", "relative_intensity": 5, "raman_active": false, "kinetic_energy": "O 93%"}, {"frequency_cm-1": 219, "symmetry": "Bg", "relative_intensity": null, "raman_active": true, "kinetic_energy": "Ru 56%, O 42%"}, {"frequency_cm-1": 229, "symmetry": "Au (∥ b)", "relative_intensity": 1, "raman_active": false, "kinetic_energy": "O 99%"}, {"frequency_cm-1": 239, "symmetry": "Bg", "relative_intensity": null, "raman_active": true, "kinetic_energy": "O 92%"}, {"frequency_cm-1": 242, "symmetry": "Bu (⊥ b)", "relative_intensity": 44, "raman_active": false, "kinetic_energy": "O 87%"}, {"frequency_cm-1": 244, "symmetry": "Bg", "relative_intensity": null, "raman_active": true, "kinetic_energy": "O 69%, Ru 20%"}, {"frequency_cm-1": 251, "symmetry": "Ag", "relative_intensity": null, "raman_active": true, "kinetic_energy": "Ru 51%, O 48%"}, {"frequency_cm-1": 254, "symmetry": "Au (∥ b)", "relative_intensity": 49, "raman_active": false, "kinetic_energy": "O 95%"}, {"frequency_cm-1": 274, "symmetry": "Ag", "relative_intensity": null, "raman_active": true, "kinetic_energy": "O 63%, Ru 36%"}, {"frequency_cm-1": 284, "symmetry": "Bg", "relative_intensity": null, "raman_active": true, "kinetic_energy": "O 60%, Ru 36%"}, {"frequency_cm-1": 286, "symmetry": "Bu (⊥ b)", "relative_intensity": 21, "raman_active": false, "kinetic_energy": "O 84%"}, {"frequency_cm-1": 288, "symmetry": "Au (∥ b)", "relative_intensity": 0, "raman_active": false, "kinetic_energy": "O 83%"}, {"frequency_cm-1": 295, "symmetry": "Bg", "relative_intensity": null, "raman_active": true, "kinetic_energy": "O 61%, Ru 38%"}, {"frequency_cm-1": 296, "symmetry": "Ag", "relative_intensity": null, "raman_active": true, "kinetic_energy": "O 56%, Ru 42%"}, {"frequency_cm-1": 327, "symmetry": "Ag", "relative_intensity": null, "raman_active": true, "kinetic_energy": "O 84%, Ru 16%"}, {"frequency_cm-1": 327, "symmetry": "Bg", "relative_intensity": null, "raman_active": true, "kinetic_energy": "O 88%"}, {"frequency_cm-1": 334, "symmetry": "Bu (⊥ b)", "relative_intensity": 3, "raman_active": false, "kinetic_energy": "O 99%"}, {"frequency_cm-1": 343, "symmetry": "Ag", "relative_intensity": null, "raman_active": true, "kinetic_energy": "O 97%"}, {"frequency_cm-1": 344, "symmetry": "Au (∥ b)", "relative_intensity": 0, "raman_active": false, "kinetic_energy": "O 98%"}, {"frequency_cm-1": 351, "symmetry": "Bg", "relative_intensity": null, "raman_active": true, "kinetic_energy": "O 95%"}, {"frequency_cm-1": 352, "symmetry": "Ag", "relative_intensity": null, "raman_active": true, "kinetic_energy": "O 90%"}, {"frequency_cm-1": 352, "symmetry": "Bu (⊥ b)", "relative_intensity": 38, "raman_active": false, "kinetic_energy": "O 96%"}, {"frequency_cm-1": 364, "symmetry": "Au (∥ b)", "relative_intensity": 26, "raman_active": false, "kinetic_energy": "O 69%, Ru 29%"}, {"frequency_cm-1": 371, "symmetry": "Bu (⊥ b)", "relative_intensity": 10, "raman_active": false, "kinetic_energy": "O 76%, Ru 23%"}, {"frequency_cm-1": 387, "symmetry": "Au (∥ b)", "relative_intensity": 25, "raman_active": false, "kinetic_energy": "O 96%"}, {"frequency_cm-1": 390, "symmetry": "Ag", "relative_intensity": null, "raman_active": true, "kinetic_energy": "O 89%"}, {"frequency_cm-1": 393, "symmetry": "Bg", "relative_intensity": null, "raman_active": true, "kinetic_energy": "O 87%"}, {"frequency_cm-1": 394, "symmetry": "Au (∥ b)", "relative_intensity": 16, "raman_active": false, "kinetic_energy": "O 98%"}, {"frequency_cm-1": 396, "symmetry": "Bu (⊥ b)", "relative_intensity": 10, "raman_active": false, "kinetic_energy": "O 98%"}, {"frequency_cm-1": 408, "symmetry": "Ag", "relative_intensity": null, "raman_active": true, "kinetic_energy": "O 96%"}, {"frequency_cm-1": 413, "symmetry": "Bu (⊥ b)", "relative_intensity": 35, "raman_active": false, "kinetic_energy": "O 96%"}, {"frequency_cm-1": 420, "symmetry": "Bg", "relative_intensity": null, "raman_active": true, "kinetic_energy": "O 99%"}, {"frequency_cm-1": 435, "symmetry": "Au (∥ b)", "relative_intensity": 12, "raman_active": false, "kinetic_energy": "O 96%"}, {"frequency_cm-1": 448, "symmetry": "Bg", "relative_intensity": null, "raman_active": true, "kinetic_energy": "O 95%"}, {"frequency_cm-1": 458, "symmetry": "Ag", "relative_intensity": null, "raman_active": true, "kinetic_energy": "O 96%", "motion": "stretches Ru–O"}, {"frequency_cm-1": 489, "symmetry": "Bg", "relative_intensity": null, "raman_active": true, "kinetic_energy": "O 92%", "motion": "stretches Ru–O"}, {"frequency_cm-1": 490, "symmetry": "Bu (⊥ b)", "relative_intensity": 43, "raman_active": false, "kinetic_energy": "O 98%", "motion": "stretches Ru–O"}, {"frequency_cm-1": 500, "symmetry": "Ag", "relative_intensity": null, "raman_active": true, "kinetic_energy": "O 97%", "motion": "stretches Ru–O"}, {"frequency_cm-1": 502, "symmetry": "Bg", "relative_intensity": null, "raman_active": true, "kinetic_energy": "O 98%", "motion": "stretches Ru–O"}, {"frequency_cm-1": 508, "symmetry": "Au (∥ b)", "relative_intensity": 17, "raman_active": false, "kinetic_energy": "O 92%", "motion": "stretches Ru–O"}, {"frequency_cm-1": 532, "symmetry": "Au (∥ b)", "relative_intensity": 9, "raman_active": false, "kinetic_energy": "O 98%", "motion": "stretches Ru–O"}, {"frequency_cm-1": 546, "symmetry": "Bu (⊥ b)", "relative_intensity": 55, "raman_active": false, "kinetic_energy": "O 88%", "motion": "stretches Ru–O"}, {"frequency_cm-1": 564, "symmetry": "Ag", "relative_intensity": null, "raman_active": true, "kinetic_energy": "O 92%", "motion": "stretches Ru–O"}, {"frequency_cm-1": 565, "symmetry": "Au (∥ b)", "relative_intensity": 10, "raman_active": false, "kinetic_energy": "O 85%, Ru 15%", "motion": "stretches Ru–O"}, {"frequency_cm-1": 573, "symmetry": "Bg", "relative_intensity": null, "raman_active": true, "kinetic_energy": "O 93%", "motion": "stretches Ru–O"}, {"frequency_cm-1": 577, "symmetry": "Bu (⊥ b)", "relative_intensity": 0, "raman_active": false, "kinetic_energy": "O 91%", "motion": "stretches Ru–O"}, {"frequency_cm-1": 622, "symmetry": "Au (∥ b)", "relative_intensity": 9, "raman_active": false, "kinetic_energy": "O 96%", "motion": "stretches Ru–O"}, {"frequency_cm-1": 634, "symmetry": "Bu (⊥ b)", "relative_intensity": 17, "raman_active": false, "kinetic_energy": "O 91%", "motion": "stretches Ru–O"}, {"frequency_cm-1": 650, "symmetry": "Bg", "relative_intensity": null, "raman_active": true, "kinetic_energy": "O 96%", "motion": "stretches Ru–O"}, {"frequency_cm-1": 652, "symmetry": "Ag", "relative_intensity": null, "raman_active": true, "kinetic_energy": "O 97%", "motion": "stretches Ru–O"}, {"frequency_cm-1": 661, "symmetry": "Au (∥ b)", "relative_intensity": 0, "raman_active": false, "kinetic_energy": "O 86%", "motion": "stretches Ru–O"}, {"frequency_cm-1": 662, "symmetry": "Bu (⊥ b)", "relative_intensity": 100, "raman_active": false, "kinetic_energy": "O 86%", "motion": "stretches Ru–O"}, {"frequency_cm-1": 683, "symmetry": "Bg", "relative_intensity": null, "raman_active": true, "kinetic_energy": "O 92%", "motion": "stretches Ru–O"}, {"frequency_cm-1": 683, "symmetry": "Ag", "relative_intensity": null, "raman_active": true, "kinetic_energy": "O 92%", "motion": "stretches Ru–O"}]}, "structure": {"cell": {"a": 3.893, "b": 15.271, "c": 7.948, "beta": 93.95}, "sites": [["Bi", "4e", 0.1831, 0.2454, 0.3205], ["Bi", "4e", 0.2488, 0.5758, 0.8661], ["Ru", "4e", 0.2404, 0.5672, 0.4175], ["O", "4e", 0.1432, 0.172, 0.5808], ["O", "4e", 0.205, 0.5013, 0.212], ["O", "4e", 0.242, 0.6422, 0.6289], ["O", "4e", 0.2569, 0.0458, 0.063], ["O", "4e", 0.2714, 0.6774, 0.2822]], "relaxed_in": "r²SCAN", "starting_structure": "a calculated one from the Alexandria database"}, "ground_state": {"method": "r²SCAN", "program": "dft", "energy_above_hull_meV_per_atom": 97, "magnetic_order": "antiferromagnetic"}, "notes_on_the_results": {"notes": ["In r²SCAN the gap is under 0.3 eV, so the crystal was relaxed again in PBEsol+U, with a U of 3.5 eV on Ru. These results are for that crystal, and the structure that is given is the one from which it began. The new cell is 2.4% smaller, and its gap on the k-mesh is 1.09 eV.", "The Born charges, as means over directions and each element's atoms, are 4.63 for Bi, 4.73 for Ru and −2.80 for O. A line's dipole needn't follow from the mean Born charges, since their principal values run from 3.32 to 5.89 for Bi, from 3.73 to 6.36 for Ru and from −4.33 to −1.05 for O.", "The polar mode at 65 cm⁻¹ is so soft that it would need more k-points than we allow.", "The remaining notes are on the crystal's structure and ground state.", "The crystal's relaxation began in space group Pnma with 32 atoms in the primitive cell, and didn't keep that symmetry.", "The ground state's band edges weren't searched for again with spin–orbit coupling, so its gap with that may be too wide.", "Without a U, the gap in r²SCAN of a compound with moments on an open d shell can be several times too narrow."]}, "run_times": {"this_property": ["PBEsol+U single point, 3 runs (64 atoms, spin-polarised): from 41 s (12 k-points) to 78 s (48 k-points) on 16 vCPUs (Intel Xeon), summing to 2.7 min.", "PBEsol+U search for the lowest filling of the orbitals (64 atoms, 4 k-points, spin-polarised, light settings): 13 min on 16 vCPUs (Intel Xeon).", "PBEsol+U relaxation (64 atoms, 12 k-points, spin-polarised, 10 steps): 1.7 min on 16 vCPUs (Intel Xeon).", "PBEsol+U single point with band energies, 2 runs (64 atoms, 48 k-points, spin-polarised): 1.9 min (bands at 15 k-points) and 2.5 min (bands at 29 k-points) on 16 vCPUs (Intel Xeon).", "PBEsol+U DFPT Γ-point phonons, permittivity and Born charges with their ground state (64 atoms, 24 k-points, further k-points of its own for the field's response, spin-polarised): 48 min on 16 vCPUs (Intel Xeon).", "Together these used 19 vCPU-hours."]}}